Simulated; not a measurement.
{"formula": "Tl2MgSiS4", "space_group": "I-42m", "property": "effective masses", "method": {"name": "r²SCAN without spin–orbit coupling or phonons, as the bare bands' conductivity masses, averaged over each edge's carriers at 300 K", "program": "The DFT code and BoltzTraP2 26.3.1", "known_error": "Without spin–orbit coupling, masses in compounds of Tl, Pb, Bi, Po or At can be far off, and in our tests on two lead chalcogenides were about four times the measured ones or more."}, "notes": ["A carrier's mass is the harmonic mean over directions.", "The distance to the next band is the least at one k-point, among the states within 0.1 eV of the edge.", "Spin–orbit coupling on its heavy atoms can change the masses markedly.", "Coordinates of k are in the reciprocal axes of the conventional cell.", "The remaining notes are on the crystal's structure and ground state.", "With spin–orbit coupling a gap in r²SCAN is usually too narrow, so it needn't be nearer the real one than the gap without."], "caution": "The crystal's structure or ground state is in some doubt; see the notes after the results.", "structure": {"cell": {"a": 7.847, "c": 6.293}, "sites": [["Tl", "4c", 0, 0.5, 0], ["Mg", "2a", 0, 0, 0], ["Si", "2b", 0, 0, 0.5], ["S", "8i", 0.152, 0.152, 0.2889]], "relaxed_in": "r²SCAN", "starting_structure": "a calculated one from the Alexandria database"}, "values": {"electron_mass_mₑ": 0.32, "electron_masses_by_direction_mₑ": {"in the ab plane": 0.61, "along c": 0.16}, "electron_density_of_states_mass_mₑ": 0.38, "effective_density_of_conduction_states_at_300_K_per_cm3": 5.8e+18, "conduction_bottom_at": "zone-boundary point k = (1, 0, 0)", "distance_to_the_next_conduction_band_eV": 2.65, "hole_mass_mₑ": 0.8, "hole_masses_by_direction_mₑ": {"in the ab plane": 0.62, "along c": 1.9}, "hole_density_of_states_mass_mₑ": 1.4, "effective_density_of_valence_states_at_300_K_per_cm3": 4e+19, "valence_top_at": "near k = (0, 0, 0.62)", "distance_to_the_next_valence_band_eV": 0.37}, "ground_state": {"method": "r²SCAN", "program": "dft", "energy_above_hull_meV_per_atom": 35, "magnetic_order": "none"}, "notes_on_the_results": {"notes": ["The remaining notes are on the crystal's structure and ground state.", "Without spin–orbit coupling, a narrow gap in r²SCAN of a compound of Sb, Te, Hg or Tl can be too wide as well as too narrow."]}, "run_times": {"this_property": ["r²SCAN single point with band energies, 2 runs (8 atoms, 45 k-points): 11 s (bands at 36 k-points) and 25 s (bands at 146 k-points) on 4 vCPUs (Intel Xeon).", "r²SCAN single point with band energies, 4 runs (8 atoms, 45 k-points): from 8 s (bands at 166 k-points) to 14 s (bands at 245 k-points) on 16 vCPUs, summing to 43 s.", "BoltzTraP2, band interpolation and Boltzmann transport (8 atoms, 3 bands, 561 irreducible k-points): 14 s on 4 vCPUs (Intel Xeon).", "Together these used 15 vCPU-minutes."]}}